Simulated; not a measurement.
{"formula": "Bi2PdZrO6", "space_group": "C2", "property": "point defect", "of": {"defect": "Al on Zr's site"}, "method": {"name": "r²SCAN supercell at one k-point, searched from several starting structures in PBEsol, relaxed in VASP, given its energies by single points in our DFT code, corrected for its size, and set against HSE06's band edges", "program": "VASP 6.6.1 for the supercells' structures, with our DFT code for their energies, our DFT code for the band edges and the permittivity, and pydefect 0.10.1 for the correction", "known_error": "Twenty-four acceptors' levels were 0.26 eV from measured ones on average, and mostly too deep; formation energies were 0.5 eV off for Schottky and Frenkel pairs, nearly all in halides, and a like calculation of neutral oxygen vacancies was 0.8 eV off. All those tests but the oxygen vacancies' had VASP's energies for the supercells, and not our DFT code's. The cells weren't relaxed again in our DFT code, which would usually change the energies only slightly."}, "notes": ["Charges from +1 to −1 were calculated, in a supercell of 60 atoms whose images lie 10.0 Å apart. There, at one mean-value k-point, away from Γ, VASP relaxed ten defect structures with PBEsol, and then, with r²SCAN, the best at each charge that the defect held. A relaxation stops, often at its first step in the second functional, once it is predicted to gain under 4 meV more in the first or 8 meV in the second, and that gain is counted. One that runs out of steps may have up to 50 meV left. The size correction (after Kumagai and Oba) uses a static permittivity of 28 to 106 by axis.", "Only the nearest neighbours are listed, so longer bonds may be left out. In such a compound of Bi and Pd, HSE06's gap may be too wide as well as too narrow, and the levels' depths err with it. The edges' error also passes into the formation energies of charged states, and of those with a shallow or localised carrier.", "The remaining notes are on the crystal's structure and ground state.", "In our tests on compounds of Rh, Ir, Pd, Pt or Au with oxygen or a halogen, the gap in r²SCAN was typically 30 to 50% narrower than HSE06's, which may itself be too wide."], "caution": "Some of these results are doubtful; see the notes after them.", "values": {"host_band_gap_eV": 2.62, "stable_charges": [-1], "further_charges_may_be_stable": true, "transition_levels": [], "formation_energy_with_fermi_level_at_valence_band_top_eV": {"-1": 1.26}, "formation_energy_with_fermi_level_in_mid_gap_eV": -0.05, "growth_for_these_energies": {"favours_the_defect": "most", "chemical_potentials_from_elements_at_0_K_eV": {"Al": -6.7, "Zr": -9.03}, "in_equilibrium_with": ["the phases into which the crystal would decompose, in its place", "O₂ gas at 1000 K and 1 bar", "solid ZrO₂ from the Materials Project", "solid Bi₂PdO₄ from the Materials Project", "solid PdO from the Materials Project", "solid Bi₂Al₄O₉ from the Materials Project"]}}, "structure": {"cell": {"a": 10.788, "b": 5.558, "c": 5.013, "beta": 109.64}, "sites": [["Bi", "4c", 0.2418, 0, 0.7317], ["Pd", "2a", 0, 0.9525, 0], ["Zr", "2b", 0, 0.4407, 0.5], ["O", "4c", 0.0864, 0.6979, 0.3004], ["O", "4c", 0.0894, 0.1953, 0.3003], ["O", "4c", 0.181, 0.3901, 0.813]], "relaxed_in": "r²SCAN", "starting_structure": "a calculated one from the Alexandria database"}, "ground_state": {"method": "r²SCAN", "program": "our DFT code", "energy_above_hull_meV_per_atom": 109, "magnetic_order": "none"}, "notes_on_the_results": {"notes": ["Aligned by the mean electrostatic potential, HSE06's valence-band top lies 0.71 eV below r²SCAN's, and its conduction-band bottom 0.50 eV above r²SCAN's, whose gap is 1.41 eV with the supercell's settings. These values leave out spin–orbit coupling, which narrows the ground state's gap by 0.09 eV. Unless it is said below, a deep level stays put while those edges move, so its depth changes by that edge's shift.", "The formation energies and levels are from single points in our DFT code with r²SCAN, at the same k-point, on the structures that VASP relaxed: the perfect cell's and the defect's at charges of +1 and −1, and also as the trapped hole distorts it. The elements' energies are our DFT code's too, as the chemical potentials are. The structures, the spins, the orbitals that decide which states count and the relaxation that follows a capture are VASP's. So are r²SCAN's own gap and band edges above, and the energy by which the perfect crystal traps a carrier, which therefore compares only roughly with the energies here.", "It isn't known whether the defect can turn positive.", "At a charge of −1, it has 6 O at 1.91 to 1.98 Å, where Zr had 6 O at 2.07 to 2.13 Å. At a charge of 0 the defect has the localised hole. 46% of its orbital is on one Pd, with 19% in all on two O nearby. The Pd's 4 bonds to O, of 2.01 to 2.07 Å, shorten by between 0.02 and 0.07 Å.", "At a charge of +1 it or the atoms near it can rearrange, but the best such structure that was found misses being stable by 0.59 eV where it comes nearest: it has 6 O at 1.82 to 2.04 Å, where Zr had 6 O at 2.07 to 2.13 Å, and lies 0.3 Å off the site, and one O atom has moved 1.2 Å off its site, and two O have formed a bond of 1.57 Å.", "These energies put the crystal 109 meV per atom above its competing phases of other formulas, so it is taken as level with them, which narrows the chemical potentials' range or fixes them.", "The following capture's numbers are only for information, and aren't settled, since the energy of one of its two charges isn't. At a charge of 0 the defect can capture an electron from the conduction-band bottom, which frees 2.36 eV. The atoms then move, by 1.8 amu^½ Å in mass-weighted distance, and give 0.44 eV to phonons, so the emission peaks at 1.92 eV. Of that relaxation, 0.20 eV is the correction for the cell's size, mostly for the ions' polarisation beyond it. The motion and its forces are only those within the cell. By the forces that set off that motion, the phonons' mean energy is 64 meV, and so the Huang–Rhys factor is 6.9. That makes the band 0.39 eV wide at half its height in the cold, and 0.43 eV at 300 K. The two states' parabolas cross 2.1 eV up, which is the classical barrier to capture without light. Any error in HSE06's gap passes into these energies.", "A hole traps itself beside it by 0.23 eV, and in the perfect crystal by perhaps 0.19 eV, both by VASP, so the defect hardly binds it, and the energy and levels at a charge of 0 aren't counted.", "These numbers aren't settled, and are only for information. With the Fermi level at the valence-band top, the formation energy came out at 1.59 eV at a charge of +1 and 1.01 eV at 0. A localised carrier's energy is from an orbital of the distorted cell without it, and moves with its band edge from r²SCAN to HSE06. Counted from the valence-band top, the runs put the level (0/−1) at 0.25 eV.", "O₂ is taken as no richer than at 1000 K and 1 bar, and all else is at 0 K. With the Fermi level less than 1.36 eV below the conduction-band bottom its energy is below zero, so it would form until it had pushed the Fermi level back. No growth is in equilibrium with so unstable a crystal. Its own atoms' chemical potentials are on average 0.11 eV higher than those that are used, and one element's may be many times that, which would shift the formation energies, but not the levels."]}, "run_times": {"this_property": ["Our DFT code, r²SCAN single point (10 atoms, 72 k-points): 8 s on 4 vCPUs (Intel Xeon).", "Our DFT code, HSE06 single point with band energies (10 atoms, 135 k-points, bands at 6 k-points): 1.9 min on 16 vCPUs (AMD EPYC).", "Our DFT code, r²SCAN single point with band energies (10 atoms, 135 k-points, bands at 4 k-points): 17 s on 4 vCPUs (Intel Xeon).", "Our DFT code, r²SCAN DFPT Γ-point phonons, permittivity and Born charges with their ground state (10 atoms, 120 k-points, further k-points of its own for the field's response): 79 s on 16 vCPUs (AMD EPYC).", "Our DFT code, r²SCAN DFPT Γ-point phonons with their ground state (10 atoms, 480 k-points): 2.1 min on 16 vCPUs (Intel Xeon).", "pydefect, finite-size charge corrections, 14 runs: 2 to 3 s each on 4 vCPUs (AMD EPYC), summing to 34 s.", "Our DFT code, r²SCAN single point, 4 runs (60 atoms, 1 k-point): from 24 s (charged cell) to 60 s on 4 vCPUs (Intel Xeon), summing to 2.3 min.", "Our DFT code, r²SCAN single point with band energies (10 atoms, 135 k-points, bands at 16 k-points): 35 s on 4 vCPUs (Intel Xeon).", "Its runs, timed or not, include those on the perfect crystal, and any on an element, but not those behind its hull of competing phases."]}}